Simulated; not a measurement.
{"formula": "RhAsO4", "space_group": "I4_1md", "property": "relaxed structure and formation energy", "method": {"name": "r²SCAN", "program": "dft", "known_error": "On oxides and halides in our tests, it missed measured formation enthalpies by 0.07 eV per atom and volumes by 1% on average. Its competing phases and elements may have used any of our builds. Put on one zero, their energies agreed within 0.13 meV per atom in nine of ten, but about one magnetic run in fifty ended in another state."}, "notes": ["A learned potential took the relaxation's first steps, and DFT finished it. No distortion of lower symmetry was looked for, except any that an order of spins or orbitals brings, so the crystal may be unstable against one.", "The hull is built from a list of measured and predicted phases of these elements, in the same method. Most of those were relaxed by a learned potential and then loosely by DFT, which in a few left the potential's cell as it was.", "In our tests the cohesive energies of 22 transition metals missed by 0.4 eV per atom on average, and a compound carries its elements' errors in proportion.", "A label such as O1 counts that element's sites, in the structure's order.", "The formation energy is relative to fcc Rh, black As (not its usual form) and O₂ molecules.", "The relaxed crystal is itself among the listed phases, one from the Materials Project."], "caution": "Some of these results are doubtful; see the notes after them.", "structure": {"cell": {"a": 6.349, "c": 5.949}, "sites": [["Rh", "4a", 0, 0, 0], ["As", "4a", 0, 0, 0.4879], ["O", "8b", 0, 0.1876, 0.2619], ["O", "8b", 0, 0.1899, 0.7242]], "relaxed_in": "r²SCAN", "before_relaxation": {"source": "a calculated one from the Materials Project", "space_group": "I4_1md", "cell": {"a": 6.347, "c": 5.956}, "sites": [["Rh", "4a", 0, 0, 0], ["As", "4a", 0, 0, 0.4882], ["O", "8b", 0, 0.1877, 0.2618], ["O", "8b", 0, 0.1901, 0.7245]]}}, "values": {"formation_energy_eV_per_atom": -1.113, "energy_above_hull_meV_per_atom": 0, "cohesive_energy_eV_per_atom": 4.39, "band_gap_eV": 0.25, "gap_is_direct": false, "least_direct_gap_eV": 0.53, "density_g_per_cm3": 6.7, "volume_Å3_per_atom": 9.99, "magnetic_order": "none", "dimensions_of_bonding": 3, "is_polar": true, "nearest_neighbours_Å": {"As–O": 1.8, "Rh–O": 1.96}, "neighbours": {"Rh": "6 O (2 at 1.96, 2 at 1.98 and 2 at 2.04 Å) [RhO₆ octahedron, angles 73 to 106°]", "As": "6 O (2 at 1.80, 2 at 1.85 and 2 at 1.97 Å) [AsO₆ octahedron, angles 81 to 98°]", "O1": "1 As at 1.80 Å and 2 Rh at 1.96 and 1.98 Å", "O2": "2 As at 1.85 and 1.97 Å and 1 Rh at 2.04 Å"}, "shortest_distances_of_other_pairs_Å": {"Rh–Rh": 3.51}, "lowest_mixture_of_other_formulas": [{"formula": "Rh2AsO6", "space_group": "P4_2/mnm", "share_of_atoms": 0.75, "formation_energy_eV_per_atom": -1.062, "structure_is_from": "Alexandria"}, {"formula": "AsO2", "space_group": "Pnma", "share_of_atoms": 0.25, "formation_energy_eV_per_atom": -1.238, "structure_is_from": "the Materials Project"}], "energy_above_that_mixture_meV_per_atom": -7}, "notes_on_the_results": {"notes": ["With a gap as narrow as this crystal's, r²SCAN can put the wrong valley lowest, as it does in Ge.", "In a separate calculation of its elastic constants at 0 K, a strain lowered the structure's energy, so it came out mechanically unstable. These values are for it undistorted.", "Through its 6 O, Rh shares edges with 2 As, and corners with 4 Rh (Rh–O–Rh 125°) and 4 As. Through its 6 O, As shares edges with 2 Rh, and corners with 4 Rh and 4 As (As–O–As 133°).", "Another structure of this formula, one from our own calculations in space group Fdd2, lies 3 meV per atom below the crystal, which counts as a tie, and has nearly the same volume.", "No moments survive from a start with parallel spins.", "The band gap is indirect, from a point near k = (0, 0, 0.63) to Γ. The least direct gap lies at Γ. Here k is in the reciprocal axes of the conventional cell.", "In r²SCAN, a gap as narrow as this crystal's is often half the real one, or less."]}, "run_times": {"relaxation_and_ground_state": ["The learned potential PET-MAD, first guess at the structure, which DFT may not use (12 atoms): 19 s on 4 vCPUs (Intel Xeon).", "r²SCAN single point, 5 runs (12 atoms): from 6 s (5×5×5 k-mesh, light settings) to 27 s (7×7×7 k-mesh) on 4 vCPUs, summing to 59 s.", "r²SCAN relaxation (12 atoms, 192 k-points, 6 steps): 21 s on 4 vCPUs (Intel Xeon Platinum 8375C).", "r²SCAN single point with band energies, 2 runs (12 atoms, 192 k-points): 9 s (bands at 9 k-points) and 53 s (bands at 95 k-points) on 4 vCPUs (AMD EPYC).", "Together these used 11 vCPU-minutes."]}}